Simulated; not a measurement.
{"formula": "NiCr2O4", "space_group": "Ima2", "property": "relaxed structure and formation energy", "method": {"name": "r²SCAN+U (U = 2.4 eV on Ni and 1 eV on Cr)", "program": "dft", "known_error": "On oxides and halides with a U in our tests, it missed measured formation enthalpies by 0.03 eV per atom and volumes by 1% on average. Its competing phases and elements may have used any of our builds. Put on one zero, their energies agreed within 0.13 meV per atom in nine of ten, but about one magnetic run in fifty ended in another state."}, "notes": ["A learned potential took the relaxation's first steps, and DFT finished it. No distortion of lower symmetry was looked for, except any that an order of spins or orbitals brings, so the crystal may be unstable against one.", "The hull is built from a list of measured and predicted phases of these elements, in the same method. Most of those were relaxed by a learned potential and then loosely by DFT, which in a few left the potential's cell as it was.", "The energies of the metals with a U, and of O₂, F₂ and Cl₂, each have a shift that is fitted to measured formation enthalpies.", "A label such as Cr1 counts that element's sites, in the structure's order.", "The formation energy is relative to Ni's fitted energy, Cr's fitted energy and O₂'s fitted energy.", "Its gap is called direct or indirect in the zone of the magnetic cell, which is twice as large as the crystal's primitive cell and folds its bands.", "In our tests on oxides, the gap in r²SCAN with a U missed measured ones by 0.5 eV on average, and was about as often too wide as too narrow.", "r²SCAN+U can choose the wrong magnetic order, or give one to a crystal that really has none.", "With a U, an order of the d orbitals can distort a crystal far more than it really does."], "caution": "Some of these results are doubtful; see the notes after them.", "structure": {"cell": {"a": 6.063, "b": 8.172, "c": 5.83}, "sites": [["Ni", "4b", 0.25, 0.1336, 0], ["Cr", "4a", 0, 0, 0.4994], ["Cr", "4b", 0.25, 0.7484, 0.2444], ["O", "4b", 0.25, 0.5045, 0.224], ["O", "4b", 0.25, 0.5085, 0.7734], ["O", "8c", 0.0291, 0.7428, 0.9958]], "relaxed_in": "r²SCAN+U (U = 2.4 eV on Ni and 1 eV on Cr)", "before_relaxation": {"source": "a measured one from the Crystallography Open Database", "space_group": "I4_1/amd", "origin_choice": 2, "cell": {"a": 5.81, "c": 8.481}, "sites": [["Ni", "4a", 0, 0.75, 0.125], ["Cr", "8d", 0, 0, 0.5], ["O", "16h", 0, 0.0179, 0.2663]]}}, "values": {"formation_energy_eV_per_atom": -2.027, "energy_above_hull_meV_per_atom": 22, "band_gap_eV": 2.33, "gap_is_direct": false, "least_direct_gap_eV": 2.36, "density_g_per_cm3": 5.21, "volume_Å3_per_atom": 10.32, "magnetic_order": "antiferromagnetic", "kind_of_order_is_decided_in_this_method": false, "net_moment_μB_per_formula_unit": 0.0, "dimensions_of_bonding": 3, "is_polar": false, "nearest_neighbours_Å": {"Cr–O": 1.97, "Ni–O": 1.97}, "neighbours": {"Ni": "4 O at 1.97 Å [NiO₄ tetrahedron, angles 106 to 118°]", "Cr1": "6 O (2 at 1.99, 2 at 2.00 and 2 at 2.01 Å) [CrO₆ octahedron, angles 82 to 98°]", "Cr2": "6 O (2 at 1.97, 3 at 1.99 and 1 at 2.00 Å) [CrO₆ octahedron, angles 84 to 95°]", "O1": "1 Ni at 1.97 Å and 3 Cr at 2.00 Å", "O2": "1 Ni at 1.97 Å and 3 Cr (1 at 1.99 and 2 at 2.01 Å)", "O3": "1 Ni at 1.97 Å and 3 Cr (1 at 1.97 and 2 at 1.99 Å)"}, "shortest_distances_of_other_pairs_Å": {"Cr–Cr": 2.91, "Ni–Cr": 3.36, "Ni–Ni": 3.48}, "lowest_mixture_of_other_formulas": [{"formula": "Cr2O3", "space_group": "R-3c", "share_of_atoms": 0.714, "formation_energy_eV_per_atom": -2.375, "structure_is_from": "the Materials Project"}, {"formula": "NiO", "space_group": "Fm-3m", "share_of_atoms": 0.286, "formation_energy_eV_per_atom": -1.234, "structure_is_from": "the Materials Project"}], "energy_above_that_mixture_meV_per_atom": 22}, "measured": ["Measured at 302 K, in space group Fd-3m: a = 8.309 Å (Ueno et al., Acta Crystallographica C, 1999; COD 2009226). The relaxed volume is 0.7% larger. The relaxed crystal is less symmetric than the measured one: its cell's shape differs by strains of up to 2.9%, and its atoms are displaced by up to 0.07 Å.", "The calculation began from the structure of COD 2009227 (doi:10.1107/S0108270199011713).", "Measured on NiCr2O4 (spinel, Fd-3m): density 5.27 g/cm³.", "Measured on NiCr2O4 (phase not stated): formation enthalpy -1392 kJ/mol (298 K).", "Measured on NiCr2O4 (phase not stated): formation enthalpy -1392 kJ/mol, or -2.0617 eV/atom (298 K).", "Measured on NiCr2O4 (phase not stated): formation enthalpy -328.42 kcal/mol (298 K).", "Measured on NiCr2O4 (spinel, Fd-3m): optical gap 1.8 eV (ceramic, 298 K, direct-transition plot, UV-Vis absorption).", "Measured on NiCr2O4 (spinel, Fd-3m): optical gap 1.8 eV (ceramic, 298 K, UV-Vis absorption).", "Measured on NiCr2O4 (spinel, Fd-3m): saturation moment per atom 0.0457 μB.", "Measured on NiCr2O4 (spinel): saturation moment per atom 0.043 μB (4.2 K, at 7.4 kG).", "Measured on NiCr2O4 (phase not stated): saturation moment per atom 0.043 μB (saturation magnetisation at low temperature).", "Measured on Cr2NiO4 (I41/amd): volume 10.22 Å³/atom (200 K, diffraction).", "Measured on Cr2NiO4 (I41/amd): volume 10.07 Å³/atom (diffraction)."], "notes_on_the_results": {"notes": ["The crystal's structure is within 0.1 Å of space group Imma.", "The crystal's relaxation began in space group I4_1/amd with 14 atoms in the primitive cell, and didn't keep that symmetry.", "Through its 4 O, Ni shares corners with 12 Cr. Through its 6 O, each Cr shares edges with 6 Cr, and corners with 6 Ni.", "No other structure of this formula was found to lie lower.", "The magnetic order is undecided, since the lowest states are too close to rank with confidence.", "In rougher runs, whose k-points may differ, another magnetic order lies only 0.6 meV per Ni or Cr atom above the one that is given, and has a gap in r²SCAN+U that is about 0.5 eV narrower.", "Occupations of the d shells' natural orbitals, out of 1 for each spin, with U = 1 eV on Cr and 2.4 eV on Ni: Ni, majority 1.00 × 2, 0.99 × 3 and minority 1.00 × 2, 0.99, 0.12 × 2; Cr2, majority 0.98 × 3, 0.31 × 2 and minority 0.24 × 2, 0.09 × 3; Cr1, majority 0.98 × 3, 0.32, 0.31 and minority 0.24, 0.23, 0.09 × 2, 0.08.", "The electrons with a U may settle in several states, and this is the lowest that a search found in this cell. The orbitals with a U have less symmetry than the starting structure, and the atoms were free to follow."]}, "run_times": {"relaxation_and_ground_state": ["r²SCAN+U single point (14 atoms, 75 k-points, spin-polarised): 13 s on 4 vCPUs (AMD EPYC).", "r²SCAN+U search for the lowest filling of the orbitals, 3 runs (spin-polarised, light settings): from 91 s (28 atoms, 8 k-points) to 4.0 min (14 atoms, 16 k-points) on 4 vCPUs (AMD EPYC), summing to 9.2 min.", "r²SCAN+U single point, 28 runs: from 10 s (14 atoms, 4×4×4 k-mesh, light settings) to 48 s (28 atoms, 36 k-points, spin-polarised, light settings) on 4 vCPUs (AMD EPYC), summing to 12 min.", "r²SCAN+U single point, 6 runs (28 atoms, 36 k-points, spin-polarised, light settings): 12 to 28 s each on 16 vCPUs (AMD EPYC), summing to 2.0 min.", "r²SCAN+U relaxation (14 atoms, 75 k-points, spin-polarised, 9 steps): 73 s on 4 vCPUs (AMD EPYC).", "r²SCAN+U relaxation, 6 runs (spin-polarised): from 26 s (14 atoms, 300 k-points, 2 steps) to 69 s (28 atoms, 36 k-points, 12 steps) on 16 vCPUs (AMD EPYC), summing to 4.2 min.", "r²SCAN+U single point with band energies, 2 runs (28 atoms, 144 k-points, spin-polarised): 44 s (bands at 29 k-points) and 80 s (bands at 99 k-points) on 16 vCPUs (AMD EPYC).", "Together these used 3.7 vCPU-hours."]}}